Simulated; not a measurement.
{"formula": "BaMg2Ga", "space_group": "P4/nmm", "property": "Bader charges", "method": {"name": "r²SCAN, with Bader's analysis of the density", "program": "our DFT code", "known_error": "In our tests on over 100 crystals, our DFT code's and VASP's mean charges of an element differed by 0.01 e in the median, and by about 0.3 e at most, in perchlorates, where our DFT code's match a calculation with all the electrons."}, "notes": ["Sites are numbered by element in the order of the structure's list, and are given only where an element's atoms differ by 0.05 e or more.", "A Bader charge is not an oxidation state: in a salt it's usually smaller, and in an alloy it also counts how the atoms share the space.", "Our own script averages the atoms' charges, and gives any maximum of the density on a bond between two like atoms of a non-metal or metalloid to those atoms.", "Electrons between the atoms, as in an electride, count as an atom's unless the density has a maximum there."], "values": {"mean_charges_e": {"Ba": 1.07, "Mg": 0.71, "Ga": -2.49}, "charges_of_unlike_sites_e": {"Mg1": 1.34, "Mg2": 0.08}, "mean_basin_volumes_Å3": {"Ba": 31.1, "Mg": 21.0, "Ga": 46.1}}, "structure": {"origin_choice": 2, "cell": {"a": 4.658, "c": 10.989}, "sites": [["Ba", "2c", 0.25, 0.25, 0.2552], ["Mg", "2a", 0.75, 0.25, 0], ["Mg", "2c", 0.25, 0.25, 0.5825], ["Ga", "2c", 0.25, 0.25, 0.8512]], "relaxed_in": "r²SCAN", "starting_structure": "a calculated one from the Alexandria database"}, "ground_state": {"method": "r²SCAN", "program": "our DFT code", "energy_above_hull_meV_per_atom": 73, "magnetic_order": "none"}, "notes_on_the_results": {"notes": ["The remaining notes are on the crystal's structure and ground state.", "Another structure of this formula, one from Alexandria in space group Cmcm, lies 52 meV per atom below the crystal."]}, "run_times": {"this_property": ["Our DFT code, r²SCAN single point with Bader charges (8 atoms, 384 k-points): 31 s on 4 vCPUs (Intel Xeon)."]}}